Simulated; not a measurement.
{"formula": "SrBi6O4(PO4)4", "space_group": "P-1", "property": "point defect", "of": {"defect": "V on Bi's site", "site": ["Bi", "2i", 0.3322, 0.1262, 0.5102]}, "method": {"name": "r²SCAN supercell at one k-point, searched from several starting structures in PBEsol, relaxed in VASP, given its energies by single points in our DFT code, corrected for its size, and set against HSE06's band edges", "program": "VASP 6.6.1 for the supercells' structures, with our DFT code for their energies, our DFT code for the band edges and the permittivity, and pydefect 0.10.1 for the correction", "known_error": "Twenty-nine levels of Ti to Cu, nearly all in tetrahedral semiconductors, were 0.2 eV from measured ones on average, but both in gaps of over 3.5 eV were 0.8 too high; formation energies were 0.5 eV off for Schottky and Frenkel pairs, nearly all in halides, and a like calculation of neutral oxygen vacancies was 0.8 eV off. All those tests but the oxygen vacancies' had VASP's energies for the supercells, and not our DFT code's. The cells weren't relaxed again in our DFT code, which would usually change the energies only slightly. A capture's relaxation and emission peak are more sensitive to that."}, "notes": ["The remaining notes are on the crystal's structure and ground state.", "With spin–orbit coupling a gap in r²SCAN is usually too narrow, so it needn't be nearer the real one than the gap without."], "caution": "Some of these results are doubtful; see the notes after them.", "values": {"host_band_gap_eV": 4.93, "stable_charges": [2, 1, 0, -1, -2], "transition_levels": [{"charges": "+2/+1", "above_valence_band_eV": 2.17, "below_conduction_band_eV": 2.77}, {"charges": "+1/0", "above_valence_band_eV": 2.48, "below_conduction_band_eV": 2.45}, {"charges": "0/-1", "above_valence_band_eV": 3.61, "below_conduction_band_eV": 1.32}, {"charges": "-1/-2", "above_valence_band_eV": 4.5, "below_conduction_band_eV": 0.44}], "formation_energy_with_fermi_level_at_valence_band_top_eV": {"+2": -3.54, "+1": -1.38, "0": 1.1, "-1": 4.71, "-2": 9.21}, "formation_energy_with_fermi_level_in_mid_gap_eV": 1.09, "growth_for_these_energies": {"favours_the_defect": "most", "chemical_potentials_from_elements_at_0_K_eV": {"V": -3.12, "Bi": 0.0}, "in_equilibrium_with": ["elemental Bi", "solid BiPO₄ from the Materials Project", "solid V₄O₇ from the Materials Project", "solid Sr₂VO(PO₄)₂ from the Materials Project"]}, "unpaired_electrons": {"+2": 0, "+1": 1, "0": 2, "-1": 3, "-2": 4}, "capture_of_a_carrier": {"charge_before": 0, "captures": "hole", "zero_phonon_line_eV": 2.48, "relaxation_energy_eV": 1.2, "mean_phonon_energy_meV": 67, "huang_rhys_factor": 18.1, "classical_barrier_to_nonradiative_capture_eV": 0.34, "emission_peak_if_radiative_eV": 1.28, "emission_width_at_300_K_eV": 0.72}}, "structure": {"cell": {"a": 6.979, "b": 7.625, "c": 9.215, "alpha": 107.25, "beta": 93.22, "gamma": 112.18}, "sites": [["Sr", "1a", 0, 0, 0], ["Bi", "2i", 0.1941, 0.6954, 0.6731], ["Bi", "2i", 0.3322, 0.1262, 0.5102], ["Bi", "2i", 0.4352, 0.7892, 0.0837], ["P", "2i", 0.0475, 0.2684, 0.7581], ["P", "2i", 0.3456, 0.3982, 0.2576], ["O", "2i", 0.0477, 0.7891, 0.4142], ["O", "2i", 0.1228, 0.8269, 0.1556], ["O", "2i", 0.1288, 0.261, 0.2782], ["O", "2i", 0.1493, 0.5005, 0.8333], ["O", "2i", 0.2123, 0.1779, 0.76], ["O", "2i", 0.3226, 0.9057, 0.9011], ["O", "2i", 0.353, 0.3261, 0.0844], ["O", "2i", 0.3737, 0.6196, 0.314], ["O", "2i", 0.4449, 0.9702, 0.6343], ["O", "2i", 0.4805, 0.6218, 0.6457]], "relaxed_in": "r²SCAN", "starting_structure": "a measured one from the Crystallography Open Database"}, "ground_state": {"method": "r²SCAN", "program": "our DFT code", "energy_above_hull_meV_per_atom": 0, "magnetic_order": "none"}, "notes_on_the_results": {"notes": ["Charges from +2 to −2 were calculated, in a supercell of 93 atoms whose images lie 10.1 Å apart. There, at one mean-value k-point, away from Γ, VASP relaxed 30 defect structures with PBEsol, and then, with r²SCAN, the best at each charge that the defect held. A relaxation stops, often at its first step in the second functional, once it is predicted to gain under 4 meV more in the first or 8 meV in the second, and that gain is counted. One that runs out of steps may have up to 50 meV left. The size correction (after Kumagai and Oba) uses a static permittivity of 17 to 58 by axis. Of three sites it is on the one that is lowest at a charge of +2, by 0.04 and 2.02 eV in PBEsol. Its other charges were started only there, and on another site its levels may differ.", "Aligned by the mean electrostatic potential, HSE06's valence-band top lies 0.61 eV below r²SCAN's, and its conduction-band bottom 0.21 eV above r²SCAN's, whose gap is 4.11 eV with the supercell's settings. These values leave out spin–orbit coupling, which narrows the ground state's gap by 0.55 eV. Unless it is said below, a deep level stays put while those edges move, so its depth changes by that edge's shift.", "The formation energies and levels are from single points in our DFT code with r²SCAN, at the same k-point, on the structures that VASP relaxed: the perfect cell's and the defect's at charges of +2, +1, 0, −1 and −2. The elements' energies are our DFT code's too, as the chemical potentials are. The structures, the spins, the orbitals that decide which states count and the relaxation that follows a capture are VASP's. So are r²SCAN's own gap and band edges above, and the energy by which the perfect crystal traps a carrier, which therefore compares only roughly with the energies here.", "At a charge of +2, it has 5 O at 1.68 to 2.07 Å, where Bi had 5 O at 2.18 to 2.47 Å, and lies 0.7 Å off the site, and 2 O atoms have moved 0.6 to 0.8 Å towards the defect's site. At a charge of +1, with one unpaired electron and 87% of the atoms' spin on one V, it has 5 O at 1.82 to 2.19 Å, where Bi had 5 O at 2.18 to 2.47 Å, and lies 0.5 Å off the site, and one O atom has moved 0.9 Å towards the defect's site. At a charge of 0, with two unpaired electrons and 94% of the atoms' spin on one V, it has 5 O at 1.93 to 2.21 Å, where Bi had 5 O at 2.18 to 2.47 Å, and lies 0.4 Å off the site. At a charge of −1, with three unpaired electrons and 96% of the atoms' spin on one V, it has 6 O at 2.07 to 2.46 Å, where Bi had 5 O at 2.18 to 2.47 Å, and lies 0.3 Å off the site. At a charge of −2, with four unpaired electrons and 75% of the atoms' spin on one V, it has 5 O at 2.05 to 2.23 Å, where Bi had 5 O at 2.18 to 2.47 Å, and lies 0.3 Å off the site.", "At a charge of 0 the defect can capture a hole from the valence-band top, which frees 2.48 eV. The atoms then move, by 4.1 amu^½ Å in mass-weighted distance, and give 1.20 eV to phonons, so the emission peaks at 1.28 eV. Of that relaxation, 0.37 eV is the correction for the cell's size, mostly for the ions' polarisation beyond it. The motion and its forces are only those within the cell. By the forces that set off that motion, the phonons' mean energy is 67 meV, and so the Huang–Rhys factor is 18. That makes the band 0.67 eV wide at half its height in the cold, and 0.72 eV at 300 K. The two states' parabolas cross 0.34 eV up, which is the classical barrier to capture without light. Any error in HSE06's gap passes into these energies. Stiff modes rule the phonons' mean energy, so the Huang–Rhys factor is a lower bound. This isn't the light of a transition within V's own d or f shells, which wasn't calculated. The hole is taken from its band's edge, though by this method it first traps itself in this crystal, by 0.52 eV, which would lower the zero-phonon line by as much. In our tests in GaN, this method's emission peaks were 0.15 to 0.9 eV too low.", "At a charge of −2 at least one starting structure didn't settle, or rearranged the whole cell, and is left out. Where V has a partly filled d or f shell, its levels are less sure, since r²SCAN misplaces such a shell.", "O₂ is taken as no richer than at 1000 K and 1 bar, and all else is at 0 K. With the Fermi level less than 1.77 eV above the valence-band top, or less than 0.33 eV below the conduction-band bottom, its energy is below zero, so it would form until it had pushed the Fermi level back.", "By this method, the last electron at a charge of −2 is bound hardly more deeply, if at all, than one that traps itself in the perfect crystal, which gains 0.78 eV with its self-interaction avoided. So it may belong or pass to the host, and that charge may not be stable. Only the nearest neighbours are listed, so longer bonds may be left out. In such a compound of Bi, HSE06's gap may be too wide as well as too narrow, and the levels' depths err with it. The edges' error also passes into the formation energies of charged states, and of those with a shallow or localised carrier.", "The remaining notes are on the crystal's structure and ground state.", "Without spin–orbit coupling, a wide gap in r²SCAN of an oxide of Bi is typically within about 10% of the measured edge of absorption."]}, "run_times": {"this_property": ["Our DFT code, r²SCAN single point (31 atoms, 24 k-points): 7 s on 16 vCPUs (AMD EPYC).", "Our DFT code, r²SCAN single point, 6 runs (93 atoms, 1 k-point): from 70 s (charged cell) to 2.8 min (spin-polarised, charged cell) on 4 vCPUs (Intel Xeon), summing to 11 min.", "Our DFT code, HSE06 single point with band energies (31 atoms, 18 k-points, bands at 4 k-points): 3.6 min on 16 vCPUs (AMD EPYC).", "Our DFT code, r²SCAN single point with band energies (31 atoms, 60 k-points, bands at 4 k-points): 19 s on 16 vCPUs (AMD EPYC).", "Our DFT code, r²SCAN DFPT Γ-point phonons, permittivity and Born charges with their ground state (31 atoms, 24 k-points, further k-points of its own for the field's response): 2.0 min on 16 vCPUs (AMD EPYC).", "pydefect, finite-size charge corrections, 28 runs: 2 to 4 s each on 4 vCPUs (AMD EPYC), summing to 71 s.", "Its runs, timed or not, include those on the perfect crystal, and any on an element, but not those behind its hull of competing phases."]}}